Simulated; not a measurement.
{"material": "amorphous As₄₄Se₅₆", "family": "chalcogenide glasses", "design": {"Ge": 0, "As": 44, "Sb": 0, "Si": 0, "Ga": 0, "chalcogens": {"Se": 100}}, "nominal_atomic_percent": {"As": 44, "Se": 56.0}, "method": "A learned potential (a NEP fitted to r²SCAN-D3) cooled 16 melts of about 400 atoms from 1400 K at 0.5 K/ps in LAMMPS. The melts were cooled under 0.1 GPa, which was then released. The densities and neighbours are the potential's, at 300 K, over the 16 that stayed amorphous. The mean coordination counts an atom's neighbours, which lie within 1.18 times the sum of the covalent radii. The neighbours are counted in the same way. The rest are means over small cells, which the potential quenched faster. r²SCAN-D3 in the DFT code relaxed the atoms without spin, in a cell whose volume the potential had set, and HSE06 was run on the result. A gap lies between a cell's highest filled and lowest empty levels at Γ. The gap without tail states leaves about four orbitals per hundred atoms out of each band. The formation energy is from the elements' crystals, with no correction. The quench is many orders of magnitude faster than any real melt's, and the glass has no hydrogen or pores, so a deposited film may be denser or lighter. This composition may crystallise or unmix when it is really melted. In tests r²SCAN-D3 lowered the potential's resting cells by 20 to 75 meV/atom, so the potential's structures are approximate.", "check_against_measurements": {"summary": "This method's density was compared with 44 bulk chalcogenide glasses. It was 5% low on average and 12% low at worst, and a change between any two was off by 4.4% (root mean square). Between like glasses of one series it did no better than keeping the volume of an atom constant. The error follows the composition, for a reason that is unchecked. Ge–As–Se glasses with at most 25% Ge and at least 60% Se were 6 to 10% too light and GeS₂ 12%, while selenides with 33 to 40% Ge were within 2%, glasses with Ga within about 3%, and tellurides 0 to 5% too light. The number density is the same quantity over the known mean mass, so it has the same errors. No deposited film was compared, and nor was any gap, formation energy or coordination number.", "properties": {"density": {"bar": "met", "least_change_taken_as_resolved": "13%"}, "number density": {"bar": "met", "least_change_taken_as_resolved": "13%"}}}, "density_g_per_cm3": {"mean": 4.251, "standard_error": 0.011}, "atoms_per_nm3": {"mean": 33.167, "standard_error": 0.085}, "mean_coordination": {"mean": 2.448, "standard_error": 0.002}, "formation_energy_ev_per_atom": {"mean": -0.028, "standard_error": 0.002}, "r2scan_gap_ev": {"mean": 1.274, "standard_error": 0.06}, "r2scan_gap_without_tail_states_ev": {"mean": 1.689, "standard_error": 0.033}, "hse06_gap_ev": {"mean": 1.723, "standard_error": 0.072}, "hse06_gap_without_tail_states_ev": {"mean": 2.18, "standard_error": 0.038}, "each_glass_density_g_per_cm3": [4.283, 4.258, 4.195, 4.214, 4.258, 4.256, 4.277, 4.257, 4.232, 4.245, 4.255, 4.385, 4.223, 4.208, 4.248, 4.225], "neighbours": {"As": {"As": {"number": 0.499, "distance_angstrom": 2.529}, "Se": {"number": 2.508, "distance_angstrom": 2.431}}, "Se": {"As": {"number": 1.97, "distance_angstrom": 2.431}, "Se": {"number": 0.039, "distance_angstrom": 2.361}}}, "small_cells": {"asked": 6, "relaxed": 6, "with_hse06": 6, "whose_relaxation_ended_early": 0, "with_crystalline_order": 0}, "run_times": ["a learned potential's quench at 0.5 K/ps in LAMMPS, 4 melts to a run, 4 runs (400 atoms): 6,730 to 6,791 s each on 4 vCPUs (AMD EPYC).", "a learned potential's quench of 6 small cells in LAMMPS (82 atoms): 247 s on 4 vCPUs (AMD EPYC).", "r²SCAN-D3 relaxation, 6 runs (81 to 82 atoms): 128 to 366 s each on 16 vCPUs (AMD EPYC, Intel Xeon).", "r²SCAN-D3 single point, 6 runs (81 to 82 atoms): 9 to 23 s each on 16 vCPUs (AMD EPYC, Intel Xeon).", "HSE06 single point, 6 runs (81 to 82 atoms): 33 to 43 s each on 16 vCPUs (AMD EPYC)."]}